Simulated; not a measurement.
{"formula": "Ba2BiTaO6", "space_group": "C2/m", "property": "surface energy and band edges", "of": {"face": "(1 1 1)", "termination": "O, with O at 0.27 Å and O at 1.23 Å beneath it as cut"}, "method": {"name": "r²SCAN on a slab, with HSE06 for the band edges that are marked so", "program": "dft", "known_error": "In our tests on ten faces, ionisation energies were on average 0.4 eV off in HSE06 and 0.8 in r²SCAN, and up to 1.1 and 1.7 too low (MgO), and seven faces' affinities 0.3 and 0.4 eV off on average, and up to 0.9 and 1.2; the surface energy is untested."}, "notes": ["The band edges are the crystal's own, and leave out the face's states in the gap.", "The cut parts a slightly buckled plane of atoms, and a face that ends in the whole plane can have very different values.", "The cut breaks 19.3 Ba–O (2.80 to 3.30 Å), 3.9 Bi–O (2.34 Å) and 3.9 Ta–O (2.00 Å) bonds per nm², for the two new faces together.", "The slab is bare and stoichiometric. A learned potential (PET-OMat) chose its cut and starting positions, from which r²SCAN relaxed it, with its middle held. A reconstruction may have been missed.", "The remaining notes are on the crystal's structure and ground state.", "With spin–orbit coupling a gap in r²SCAN is usually too narrow, so it needn't be nearer the real one than the gap without."], "caution": "Some of these results are doubtful; see the notes after them.", "structure": {"cell": {"a": 10.462, "b": 6.046, "c": 6.11, "beta": 125.29}, "sites": [["Ba", "4i", 0.2488, 0, 0.7442], ["Bi", "2a", 0, 0, 0], ["Ta", "2d", 0, 0.5, 0.5], ["O", "4i", 0.2712, 0, 0.2073], ["O", "8j", 0.0347, 0.2678, 0.3073]], "relaxed_in": "r²SCAN", "starting_structure": "a calculated one from the Materials Project", "slab": {"atoms": 60, "thickness_A": 18.2, "surface_cell": {"a": 6.04, "b": 8.6, "gamma": 90.2}}}, "values": {"surface_energy_J_per_m2": 0.61, "ionisation_energy_eV": 4.89, "electron_affinity_eV": 2.04, "ionisation_energy_hse06_eV": 5.34, "electron_affinity_hse06_eV": 1.8, "gap_at_face_eV": 2.67, "empty_surface_states_below_conduction_bottom_eV": 0.17, "tensile_surface_stress_averaged_over_directions_N_per_m": 0.5, "outer_atoms_move_out_from_slab_middle_A": {"O": -0.5}}, "ground_state": {"method": "r²SCAN", "program": "dft", "energy_above_hull_meV_per_atom": 10, "magnetic_order": "none"}, "notes_on_the_results": {"notes": ["Relaxing moves O atoms by up to 1.1 Å, so the values are of a face that has rearranged, and may no longer end as it was cut.", "The surface energy isn't converged with thickness: a thinner slab gives 0.56 J/m².", "The surface stress isn't converged with thickness: a thinner slab gives 1.2 N/m.", "The values leave out spin–orbit coupling, which takes the crystal's gap from 2.84 to 2.25 eV, and can move both band edges.", "The remaining notes are on the crystal's structure and ground state.", "Without spin–orbit coupling, a wide gap in r²SCAN of an oxide of Bi is typically within about 10% of the measured edge of absorption."]}, "run_times": {"this_property": ["The learned potential PET-OMat, first guess at the structure, which DFT may not use (10 atoms): 11 s on 4 vCPUs (AMD EPYC).", "The learned potential PET-OMat, screening and relaxations of candidate slabs, 3 runs (at most 128 atoms): from 2.1 min (1 face) to 7.8 min (12 faces) on 16 vCPUs (AMD EPYC), summing to 13 min.", "r²SCAN relaxation in a fixed cell, 6 runs (6 k-points, cell with vacuum): from 27 s (40 atoms, 10 steps) to 99 s (100 atoms, 11 steps) on 16 vCPUs (AMD EPYC), summing to 6.0 min.", "r²SCAN single point, 7 runs (cell with vacuum): from 19 s (40 atoms, 12 k-points) to 88 s (100 atoms, 8 k-points) on 16 vCPUs (AMD EPYC), summing to 4.6 min.", "r²SCAN single point, 4 runs: from 16 s (10 atoms, 96 k-points) to 33 s (40 atoms, 4 k-points, cell with vacuum) on 4 vCPUs (AMD EPYC), summing to 84 s.", "r²SCAN single point with band energies, 3 runs (cell with vacuum): from 69 s (60 atoms, 12 k-points, bands at 20 k-points) to 2.3 min (100 atoms, 8 k-points, bands at 17 k-points) on 16 vCPUs (AMD EPYC), summing to 5.5 min.", "r²SCAN single point with band energies, 2 runs (10 atoms, bands at 1 k-point): 9 s (48 k-points) and 11 s (4×4×4 k-mesh) on 4 vCPUs (AMD EPYC).", "HSE06 single point with band energies (10 atoms, 4×4×4 k-mesh, bands at 1 k-point): 45 s on 16 vCPUs (AMD EPYC).", "HSE06 single point, 2 runs (4 k-points, cell with vacuum): 10 min (40 atoms) and 98 min (60 atoms) on 16 vCPUs (AMD EPYC).", "Together these used 37 vCPU-hours.", "These runs were for 3 cuts of its faces together."]}}